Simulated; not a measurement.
{"formula": "MgNiF4", "space_group": "Cmmm", "property": "magnetic ground state among collinear orders", "method": {"name": "r²SCAN+U (U = 2.4 eV on Ni)", "program": "dft", "known_error": "On oxides and halides with a U in our tests, it told rightly whether a magnet has a net moment or is an antiferromagnet in 158 of 184, missed measured ordered moments by 0.3 μB on average, and gave an order to 10 of 11 that really have none. Its competing phases and elements may have used one too. Put on one zero, their energies agreed within 0.13 meV per atom in nine of ten, but about one magnetic run in fifty ended in another state."}, "notes": ["The moments are spins alone, and a site's is that within a sphere whose radius is about 0.4 of its atom's shortest bond.", "A label such as F2 counts that element's sites, in the structure's order.", "In our tests on five chlorides and bromides, the gap in r²SCAN with a U was up to 1.5 eV too narrow. We have tested no fluoride, whose gap may be several eV too narrow."], "caution": "Some of these results are doubtful; see the notes after them.", "structure": {"cell": {"a": 6.551, "b": 6.583, "c": 3.063}, "sites": [["Mg", "2a", 0, 0, 0], ["Ni", "2c", 0.5, 0, 0.5], ["F", "4h", 0.1947, 0, 0.5], ["F", "4i", 0, 0.301, 0]], "relaxed_in": "r²SCAN+U (U = 2.4 eV on Ni)", "starting_structure": "a calculated one from the Open Quantum Materials Database"}, "values": {"magnetic_order": "antiferromagnetic", "kind_of_order_is_decided_in_this_method": true, "net_moment_μB_per_formula_unit": 0.0, "site_moments_μB": {"Ni": [1.76, -1.76], "F2": [0.06, -0.06]}, "list_of_orders": [{"order": "the ground state's order (spins opposed in none of the Ni–Ni pairs at 3.06 Å and half at 4.64 Å)", "energy_meV_per_magnetic_atom": -0.7}, {"order": "spins opposed in none of the Ni–Ni pairs at 3.06 Å and all at 4.64 Å", "energy_meV_per_magnetic_atom": -0.3}, {"order": "parallel spins", "energy_meV_per_magnetic_atom": 0}, {"order": "spins opposed in half of the Ni–Ni pairs at 3.06 Å and none at 4.64 Å", "energy_meV_per_magnetic_atom": 0.2}, {"order": "spins opposed in all of the Ni–Ni pairs at 3.06 Å and half at 4.64 Å", "energy_meV_per_magnetic_atom": 0.2}]}, "ground_state": {"method": "r²SCAN+U", "program": "dft", "energy_above_hull_meV_per_atom": 2}, "notes_on_the_results": {"notes": ["By their coarse meshes of k-points, the list's energies can be several meV off.", "The lowest orders that were compared lie within 1 meV per magnetic atom of each other, so in this method the crystal would order only below about 10 K, if at all, unless other pairs of spins couple more strongly.", "Spins are parallel out to 3.06 Å, and opposed in half of the Ni–Ni pairs at 4.64 Å and in half at 5.56 Å. The spins form alternating (110) layers, 4.6 Å apart.", "This is the lowest state found from nine collinear starts. The list's distances and energies, per Ni, are from rougher runs with fewer k-points, on the structure relaxed from parallel spins. With the full k-points, and relaxed only where that promised a gain, this state lies 0.7 meV per Ni below parallel spins. Relaxing this order promised next to no gain, so its structure is the one to which the parallel start relaxed. The list leaves out further states, from +0.2 up."]}}